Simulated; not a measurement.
{"formula": "MnSnO3", "space_group": "Pnma", "property": "Bader charges", "method": {"name": "r²SCAN+U (U = 1.7 eV on Mn), with Bader's analysis of the density", "program": "our DFT code", "known_error": "In our tests on over 100 crystals, our DFT code's and VASP's mean charges of an element differed by 0.01 e in the median, and by about 0.3 e at most, in perchlorates, where our DFT code's match a calculation with all the electrons."}, "notes": ["A Bader charge is not an oxidation state: in a salt it's usually smaller, and in an alloy it also counts how the atoms share the space.", "Our own script averages the atoms' charges, and gives any maximum of the density on a bond between two like atoms of a non-metal or metalloid to those atoms.", "The values leave out spin–orbit coupling.", "The remaining notes are on the crystal's structure and ground state.", "In our tests on oxides of divalent Mn or Ni, the gap in r²SCAN with a U was mostly too narrow, by up to 1.8 eV.", "r²SCAN+U can choose the wrong magnetic order, or give one to a crystal that really has none."], "caution": "The crystal's structure or ground state is in some doubt; see the notes after the results.", "structure": {"cell": {"a": 5.494, "b": 7.812, "c": 5.354}, "sites": [["Mn", "4c", 0.0452, 0.25, 0.4924], ["Sn", "4a", 0, 0, 0], ["O", "4c", 0.4326, 0.25, 0.6255], ["O", "8d", 0.1858, 0.5669, 0.6811]], "relaxed_in": "r²SCAN+U (U = 1.7 eV on Mn)", "starting_structure": "a calculated one from the Open Quantum Materials Database"}, "values": {"mean_charges_e": {"Mn": 1.53, "Sn": 2.58, "O": -1.37}, "mean_basin_volumes_Å3": {"Mn": 10.3, "Sn": 9.7, "O": 12.5}}, "ground_state": {"method": "r²SCAN+U", "program": "our DFT code", "energy_above_hull_meV_per_atom": 28, "magnetic_order": "antiferromagnetic"}, "notes_on_the_results": {"notes": ["The remaining notes are on the crystal's structure and ground state.", "Another structure of this formula, a measured one (COD 1004021) in space group R-3, lies 26 meV per atom below the crystal."]}, "run_times": {"this_property": ["Our DFT code, r²SCAN+U single point with Bader charges (20 atoms, 180 k-points, spin-polarised): 32 s on 16 vCPUs (AMD EPYC)."]}}